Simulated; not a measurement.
{"formula": "WSe2", "space_group": "P6_3/mmc", "property": "point defect", "of": {"defect": "interstitial O"}, "method": {"name": "r²SCAN+rVV10 supercell at one k-point, searched from several starting structures in PBEsol, corrected for its size, and set against HSE06's band edges, with the energies of the states that are stable or nearly so from a larger supercell of 114 atoms", "program": "VASP 6.6.1, with our DFT code for the band edges and the permittivity, and pydefect 0.10.1 for the correction", "known_error": "This sort of defect wasn't checked systematically, but donors' levels deeper than 0.1 eV were 0.4 eV from measured ones on average, and anion vacancies' 0.6 eV; formation energies were 0.5 eV off for Schottky and Frenkel pairs, nearly all in halides, and a like calculation of neutral oxygen vacancies was 0.8 eV off; those tests had no larger supercell."}, "notes": ["Charges from 0 to −2 were calculated, in a supercell of 54 atoms whose images lie 9.9 Å apart. There, at one mean-value k-point, away from Γ, VASP relaxed ten defect structures with PBEsol, and then, with r²SCAN+rVV10, the best at each charge that the defect held. A relaxation stops, often at its first step in the second functional, once it is predicted to gain under 4 meV more in the first or 8 meV in the second, and that gain is counted. One that runs out of steps may have up to 50 meV left. The size correction (after Kumagai and Oba) uses a static permittivity of 6.4 to 14.6 by axis.", "O₂ is taken as no richer than at 1000 K and 1 bar, and all else is at 0 K.", "The remaining notes are on the crystal's structure and ground state.", "The gap in r²SCAN+rVV10 is typically 20 to 30% too narrow, by our tests."], "caution": "Some of these results are doubtful; see the notes after them.", "structure": {"cell": {"a": 3.3, "c": 13.149}, "sites": [["W", "2c", "1/3", "2/3", 0.25], ["Se", "4f", "1/3", "2/3", 0.6233]], "relaxed_in": "r²SCAN+rVV10", "starting_structure": "a measured one from the Crystallography Open Database"}, "values": {"host_band_gap_eV": 1.5, "stable_charges": [0], "further_charges_may_be_stable": true, "transition_levels": [], "formation_energy_with_fermi_level_at_valence_band_top_eV": {"0": 2.18, "-2": 5.78}, "formation_energy_with_fermi_level_in_mid_gap_eV": 2.18, "growth_for_these_energies": {"favours_the_defect": "most", "chemical_potentials_from_elements_at_0_K_eV": {"O": -2.5}, "in_equilibrium_with": ["elemental Se", "solid W₁₇O₄₇ from the Materials Project"]}}, "ground_state": {"method": "r²SCAN+rVV10", "program": "our DFT code", "energy_above_hull_meV_per_atom": 0, "magnetic_order": "none"}, "notes_on_the_results": {"notes": ["Aligned by the mean electrostatic potential, HSE06's valence-band top lies 0.18 eV below r²SCAN+rVV10's, and its conduction-band bottom 0.20 eV above r²SCAN+rVV10's, whose gap is 1.12 eV with the supercell's settings. These values leave out spin–orbit coupling, which narrows the ground state's gap by 0.08 eV. Unless it is said below, a deep level stays put while those edges move, so its depth changes by that edge's shift.", "With r²SCAN+rVV10, VASP also relaxed the states that are stable or nearly so in a larger supercell, of 114 atoms whose images lie 14.4 Å apart, and corrected them likewise. That changed their energies by 0.00 eV at 0 and −0.06 eV at −1. The results include those changes, while the structures and any other state's energy are the first cell's. Counting from the valence-band top, the first cell alone gave no level in the gap.", "The defect is neutral at every Fermi level, with no level in the gap. No negative state was found to be stable in the gap (though the crossing (0/−1) lies only 0.17 eV inside the conduction band).", "At a charge of 0, it has 3 W at 1.99 Å.", "From its element at 0 K, whatever else that would form, it costs 2.50 eV less.", "No run was made at a positive charge, since the search stops where PBEsol shows no level of the defect's own for more holes, so such a state isn't ruled out.", "These numbers aren't settled, and are only for information. With the Fermi level at the valence-band top, the formation energy came out at 3.86 eV at a charge of −1.", "At a charge of −2, where it isn't stable, the last carriers may be the band's own, which only so small a cell holds near the defect. Only its likeliest places were calculated, so a lower one may have been missed. Only the nearest neighbours are listed, so longer bonds may be left out.", "The functionals r²SCAN+rVV10, HSE06 and DD-RSH-CAM agree that this defect stays neutral, with no donor or acceptor level. Further charges may be stable in each. These results aren't independent: each hybrid starts from r²SCAN+rVV10's structures and spins and tries no other charge, and r²SCAN+rVV10 takes HSE06's band edges.", "Across a series of dopants between the atoms in this crystal, r²SCAN+rVV10, HSE06 and DD-RSH-CAM mostly agree on the trend of the levels that all three give as values. Among 8 dopants, 18 pairs of those levels have the same charges and lie at least 5% of the gap apart in some functional, and all three put 17 of these pairs in the same order. That leaves out any level that one of them doesn't settle, on which they may agree less. On whether a dopant can turn positive, negative, both or neither anywhere in the gap, they agree for 10 of the 11 whose stable charges all three give."]}, "run_times": {"this_property": ["Our DFT code, r²SCAN single point, 2 runs (6 atoms): 4 s (363 k-points) and 6 s (98 k-points) on 4 vCPUs.", "Our DFT code, r²SCAN single point with band energies, 3 runs (6 atoms): from 4 s (98 k-points, bands at 27 k-points) to 15 s (243 k-points, bands at 4 k-points) on 4 vCPUs, summing to 28 s.", "Our DFT code, HSE06 single point with band energies (6 atoms, 128 k-points, bands at 3 k-points): 21 s on 16 vCPUs (AMD EPYC).", "Our DFT code, r²SCAN DFPT Γ-point phonons, permittivity and Born charges with their ground state (6 atoms, 128 k-points, further k-points of its own for the field's response): 44 s on 4 vCPUs (AMD EPYC 9R45).", "pydefect, finite-size charge corrections, 7 runs: 2 to 3 s each on 4 vCPUs (AMD EPYC), summing to 18 s.", "Its runs, timed or not, include those on the perfect crystal, and any on an element, but not those behind its hull of competing phases."]}}